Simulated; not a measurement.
{"formula": "Gd2Ni2Sn", "space_group": "Cmmm", "property": "orbital make-up of the electronic states", "method": {"name": "r²SCAN, with Löwdin's projections of the states", "program": "our DFT code", "known_error": "In our tests on 61 crystals, our DFT code and VASP agreed within 0.05 eV on a centre and 1 point on a share nine times in ten, but another choice of orbitals often changes a share by 10 to 60% of itself, and typically moves a centre by 0.1 eV, or by 0.3 for an early metal's d and 0.7 for a metal's p."}, "notes": ["Our DFT code projects the states on free atoms' orbitals, made orthogonal by Löwdin's method, and our own script averages over energy, so counts and shares are approximate.", "A shell's centre is the mean energy of the middle 80% of its filled states, over all its element's atoms, and its marks are the means around their 10% and 90% points. Its count includes its share of the bonds, so a formally empty shell has one too.", "r²SCAN puts Gd's filled 4f states about 3 eV too high, and its empty ones too low.", "Energies are from the Fermi level, and states are counted down to −12 eV, or −17 for Gd 5d, Sn 5s and Sn 5p. A shell may have gaps between its marks, so its centre is a mean and needn't be a level. Weight in a distant band can pull a mark far out, and the centre too.", "Densities of states are of both spins, and are converged to about 5%, except beside narrow peaks and in dips. Those at the Fermi level are averaged over about 0.1 eV, so beside a steep edge they take in its tail.", "The rest of the states lies in shells that aren't named, such as most elements' outer s, or in no orbital, as between the atoms. Most metals' empty p shells aren't projected on, so their neighbours' counts and shares take in part of that weight.", "The d shell of Gd is wide enough to take in part of the neighbours' states, so its weight in the filled states and at the Fermi level can be too high.", "These states are calculated without spin–orbit coupling, which would split Gd 4f and Sn 5p.", "The remaining notes are on the crystal's structure and ground state.", "r²SCAN can choose the wrong magnetic order in a metal."], "caution": "The crystal's structure or ground state is in some doubt; see the notes after the results.", "structure": {"cell": {"a": 3.981, "b": 13.906, "c": 3.715}, "sites": [["Gd", "4i", 0, 0.1363, 0], ["Ni", "4j", 0, 0.3018, 0.5], ["Sn", "2c", 0.5, 0, 0.5]], "relaxed_in": "r²SCAN", "starting_structure": "a calculated one from the Open Quantum Materials Database"}, "values": {"filled_shells": {"Gd 5d": {"electrons_per_atom": 2.3, "centre_eV": -2.36, "lower_mark_eV": -5.3, "upper_mark_eV": -0.5}, "Gd 4f": {"electrons_per_atom": 7.1, "centre_eV": -5.13, "lower_mark_eV": -5.2, "upper_mark_eV": -5.1}, "Ni 3d": {"electrons_per_atom": 8.9, "centre_eV": -1.87, "lower_mark_eV": -2.8, "upper_mark_eV": -0.9}, "Sn 5s": {"electrons_per_atom": 1.4, "centre_eV": -7.62, "lower_mark_eV": -8.7, "upper_mark_eV": -4.2}, "Sn 5p": {"electrons_per_atom": 2.9, "centre_eV": -2.46, "lower_mark_eV": -4.5, "upper_mark_eV": -0.6}}, "states_at_the_fermi_level_per_eV_per_atom": 0.67, "mean_states_per_eV_per_atom_in_ranges_from_the_fermi_level": {"−1.5 to 0 eV": 1.17, "−0.3 to 0 eV": 0.61, "0 to 0.3 eV": 0.66, "0 to 1.5 eV": 0.69}, "shares_at_the_fermi_level_percent": {"Gd 5d": 35, "Ni 3d": 32, "Sn 5p": 16, "Gd 4f": 2, "Sn 5s": 1, "the rest": 14}, "states_at_the_fermi_level_per_eV_per_atom_of_its_element": {"Gd 5d": 0.59, "Gd 4f": 0.038, "Ni 3d": 0.54, "Sn 5s": 0.039, "Sn 5p": 0.54}}, "ground_state": {"method": "r²SCAN", "program": "our DFT code", "energy_above_hull_meV_per_atom": 34, "magnetic_order": "antiferromagnetic", "kind_of_order_is_decided_in_this_method": false}, "notes_on_the_results": {"notes": ["Within 1.5 eV of the Fermi level the density of states, per eV and atom and averaged over about 0.1 eV, is highest (2.35) at the lower end of that range. Within 1.5 eV of the Fermi level it is lowest (0.51) at +0.70 eV.", "The remaining notes are on the crystal's structure and ground state.", "The magnetic order is undecided, since the lowest states are too close to rank with confidence."]}, "run_times": {"this_property": ["Our DFT code, r²SCAN single point with density of states (10 atoms, 9×9×9 k-mesh, 17×17×17 k-mesh for the density of states, spin-polarised): 2.4 min on 16 vCPUs (Intel Xeon)."]}}